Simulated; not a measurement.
{"formula": "PtTe", "space_group": "R-3m", "property": "relaxed structure and ground state", "method": {"name": "optB86b-vdW", "program": "VASP 6.6.1", "in_general": "The crystal is relaxed with density functional theory in VASP, a plane-wave PAW code, using optB86b-vdW, a nonlocal van der Waals functional, with spin. DFT starts from a learned potential's guess (PET-MAD or PET-OMat) where that lies near the starting structure, and from the starting structure too where the guess goes far. A few collinear magnetic orders are tried wherever a moment survives, and the relaxation keeps the starting symmetry unless such an order lowers it. All this is at 0 K, for perfectly ordered crystals, without zero-point energy, spin–orbit coupling or a Hubbard U. VASP gives the energies, forces and stresses, and our own optimiser moves the atoms and the cell, with the stress corrected for the finite cutoff."}, "values": {"volume_Å3_per_atom": 23.16, "density_g_per_cm3": 11.57, "formation_energy_eV_per_atom": -0.311, "band_gap_eV": 0.0, "magnetic_order": "none"}, "structure": {"cell": {"a": 3.99, "c": 20.152}, "sites": [["Pt", "6c", 0, 0, 0.1304], ["Te", "6c", 0, 0, 0.4018]], "relaxed_in": "optB86b-vdW", "starting_structure": "a measured one from the Crystallography Open Database", "before_relaxation": {"space_group": "R-3m", "cell": {"a": 3.963, "c": 19.98}, "sites": [["Pt", "6c", 0, 0, 0.13], ["Te", "6c", 0, 0, 0.402]]}}, "measured": ["Measured at an unlisted temperature: a = 3.963 Å and c = 19.980 Å (Zeitschrift für Kristallographie 193, 217, 1990; COD 8104022). The relaxed volume is 2.2% larger. In the measured cell, the relaxed fractional coordinates put every atom within 0.01 Å of its measured place."], "notes_on_the_results": {"notes": ["Relaxed PtTe: space group R-3m, 4 atoms in the primitive cell, 23.16 Å³ per atom, 11.57 g/cm³", "Neighbours: Pt has 3 Te at 2.62 Å and 3 Pt at 2.73 Å. Te has 3 Pt at 2.62 Å.", "The strongest bonds, judged by their lengths, form layers, and the shortest contact between those is Te–Te at 3.60 Å.", "Formation energy: −0.311 eV per atom, from fcc Pt (space group Fm-3m) and trigonal Te (space group P3_121).", "Magnetism: no moments. No lower state came from starting with parallel spins.", "Band gap (optB86b-vdW): none, so it is a metal. The density of states at the Fermi level, averaged over about 0.1 eV, is 0.51 per eV per atom."]}, "run_times": {"this_calculation": ["VASP, optB86b-vdW single point, 3 runs (4 atoms, light settings): from 19 s (256 k-points) to 28 s (256 k-points, spin-polarised) on 16 vCPUs (AMD EPYC), summing to 72 s.", "The learned potential PET-OMat, finite-difference Hessian to precondition DFT's relaxation, 2 runs (4 atoms): 8 to 15 s each on 4 vCPUs (AMD EPYC).", "VASP, optB86b-vdW relaxation, 2 runs (4 atoms, 4 steps): 87 s (242 k-points) and 4.3 min (1,323 k-points) on 16 vCPUs.", "VASP, optB86b-vdW single point with band energies (4 atoms, 500 k-points, bands at 150 k-points): 62 s on 16 vCPUs (AMD EPYC).", "Together these used 2.2 vCPU-hours."]}}